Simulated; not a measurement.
{"series": "A molecule breaks one of a surface atom's bonds (the proton's relay: none; the surface: Si(100)-(2×1), with one F on each dimer atom; the site: 1; the bond: to *Si (a back bond); the atom's end groups: F; the atom's bonds to the solid: 3; the strain, in %: -2)", "what_changes": "the etchant", "about": "These values are gathered from the members' own records, and the series may have further members that aren't given here. A pair of members is compared in the methods that have both. The methods disagree on it if two put it in opposite orders, each by more than any stated margin, and it's otherwise too close to tell if one is within that margin. Signs are counted likewise. A percentage is null where the mean size is within the margin. Agreement between methods doesn't show that they're right.", "quantities": [{"quantity": "the adsorption energy, in eV"}, {"quantity": "the reaction energy, in eV", "methods_and_checks": [{"for": ["F₂"], "about": "Plane-wave PAW DFT on slabs in VASP 6.6.1, with no zero-point terms. A learned potential proposed the structures, r²SCAN+rVV10 converged them, and any other method is a single point on those. Where 17 saddles from the same search were set against experiments, mostly for small molecules on silicon and metals, r²SCAN+rVV10's energy from the gas was off by 0.38 eV on average (70% of their mean size), and too low in 16. Against seven measured activation energies of eliminations from silanes, halodisilanes and germanes in the gas, r²SCAN+rVV10 with zero-point terms was off by 0.18 eV on average (8%), and missed our mark on the changes between like reactions (0.28 eV off, or about 100% of their mean size). On those molecules ωB97M-V (7%) and CCSD(T) (5%) met our marks. The highest step of one atom's removal didn't predict the measured activation energies of eight whole etches of Si and SiO₂, and missed our mark. Three of those, all by halogens or their atoms, had a stage for which no path to a stable product was found, and the other five were off by 0.8 eV on average (about 80%). These checks, and any counts of repeated searches, are from calculations in our DFT code, another code. The quickest 26 of 28 steps that were searched afresh in both codes had the same sort of outcome, though in one a search found only a part of the path. Their r²SCAN+rVV10 barriers and other energies differed by a mean 0.018 eV (under 2%), and by at most 0.05 eV but for two reaction energies (0.13 and 0.28 eV), whose searches probably found different products. The other 2 weren't compared. RPBE has no dispersion term, so can put a state that dispersion binds, as it does a large adsorbed molecule, far too high. The methods' agreement is therefore also counted without it."}, {"for": ["HF"], "about": "Plane-wave PAW DFT on slabs in VASP 6.6.1, with no zero-point terms. A learned potential proposed the structures, r²SCAN+rVV10 converged them, and any other method is a single point on those. Where 17 saddles from the same search were set against experiments, mostly for small molecules on silicon and metals, r²SCAN+rVV10's energy from the gas was off by 0.38 eV on average (70% of their mean size), and too low in 16. Against seven measured activation energies of eliminations from silanes, halodisilanes and germanes in the gas, r²SCAN+rVV10 with zero-point terms was off by 0.18 eV on average (8%), and missed our mark on the changes between like reactions (0.28 eV off, or about 100% of their mean size). On those molecules ωB97M-V (7%) and CCSD(T) (5%) met our marks. The highest step of one atom's removal didn't predict the measured activation energies of eight whole etches of Si and SiO₂, and missed our mark. Three of those, all by halogens or their atoms, had a stage for which no path to a stable product was found, and the other five were off by 0.8 eV on average (about 80%). These checks, and any counts of repeated searches, are from calculations in our DFT code, another code. The quickest 26 of 28 steps that were searched afresh in both codes had the same sort of outcome, though in one a search found only a part of the path. Their r²SCAN+rVV10 barriers and other energies differed by a mean 0.018 eV (under 2%), and by at most 0.05 eV but for two reaction energies (0.13 and 0.28 eV), whose searches probably found different products. The other 2 weren't compared. RPBE has no dispersion term, so can put a state that dispersion binds, as it does a large adsorbed molecule, far too high. The methods' agreement is therefore also counted without it. A value “on a cluster” is a hybrid's on the slab, corrected to the named method on a cluster that is cut from it, and so isn't independent of that hybrid's."}], "members": [{"member": "F₂", "note": "Its own record lists a doubt. A search for the etchant's first reaction there has a record of its own.", "r²SCAN+rVV10": -7.09, "HSE06-D3(BJ)": -6.74, "rev-vdW-DF2": -6.68, "RPBE": -6.0}, {"member": "HF", "r²SCAN+rVV10": -0.76, "HSE06-D3(BJ)": -0.49, "rev-vdW-DF2": -0.6, "RPBE": -0.19, "ωB97M-V on a cluster": -0.69}], "agreement": {"margin": 0.03, "all methods but RPBE and ωB97M-V on a cluster": {"on_each_member's_sign": {"agree": 2, "disagree": 0}, "on_each_pair's_order": {"agree": 1, "disagree": 0}}, "all methods": {"on_each_member's_sign": {"agree": 2, "disagree": 0}, "on_each_pair's_order": {"agree": 1, "disagree": 0}}, "HSE06-D3(BJ) against r²SCAN+rVV10": {"on_each_member's_sign": {"agree": 2, "disagree": 0}, "on_each_pair's_order": {"agree": 1, "disagree": 0}, "mean_difference": 0.31, "mean_absolute_difference_as_percent_of_the_mean_size": 7.9, "mean_absolute_difference_in_changes_between_members_as_percent_of_their_mean_size": 1.3}, "rev-vdW-DF2 against r²SCAN+rVV10": {"on_each_member's_sign": {"agree": 2, "disagree": 0}, "on_each_pair's_order": {"agree": 1, "disagree": 0}, "mean_difference": 0.285, "mean_absolute_difference_as_percent_of_the_mean_size": 7.3, "mean_absolute_difference_in_changes_between_members_as_percent_of_their_mean_size": 3.9}, "RPBE against r²SCAN+rVV10": {"on_each_member's_sign": {"agree": 2, "disagree": 0}, "on_each_pair's_order": {"agree": 1, "disagree": 0}, "mean_difference": 0.83, "mean_absolute_difference_as_percent_of_the_mean_size": 21.1, "mean_absolute_difference_in_changes_between_members_as_percent_of_their_mean_size": 8.2}}}]}